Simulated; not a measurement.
{"formula": "WMoSe2S2", "space_group": "P-6m2", "property": "point defect", "of": {"defect": "N on Se's site"}, "method": {"name": "r²SCAN+rVV10 supercell at one k-point, searched from several starting structures in PBEsol, corrected for its size, and set against HSE06's band edges", "program": "VASP 6.6.1, with our DFT code for the band edges and the permittivity, and pydefect 0.10.1 for the correction", "known_error": "Twenty-four acceptors' levels were 0.26 eV from measured ones on average, and mostly too deep; formation energies were 0.5 eV off for Schottky and Frenkel pairs, nearly all in halides, and a like calculation of neutral oxygen vacancies was 0.8 eV off."}, "notes": ["Charges from +1 to −1 were calculated, in a supercell of 54 atoms whose images lie 9.7 Å apart. There, at one mean-value k-point, away from Γ, VASP relaxed eight defect structures with PBEsol, and then, with r²SCAN+rVV10, the best at each charge that the defect held. A relaxation stops, often at its first step in the second functional, once it is predicted to gain under 4 meV more in the first or 8 meV in the second, and that gain is counted. One that runs out of steps may have up to 50 meV left. The size correction (after Kumagai and Oba) uses a static permittivity of 6.1 to 14.9 by axis.", "N₂ is taken as no richer than at 1000 K and 1 bar, and all else is at 0 K.", "Only the nearest neighbours are listed, so longer bonds may be left out."], "caution": "Some of these results are doubtful; see the notes after them.", "values": {"host_band_gap_eV": 1.25, "stable_charges": [0, -1], "transition_levels": [{"charges": "0/-1", "above_valence_band_eV": 0.43, "below_conduction_band_eV": 0.82}], "formation_energy_with_fermi_level_at_valence_band_top_eV": {"0": 1.42, "-1": 1.85}, "formation_energy_with_fermi_level_in_mid_gap_eV": 1.23, "growth_for_these_energies": {"favours_the_defect": "most", "chemical_potentials_from_elements_at_0_K_eV": {"N": -1.03, "Se": -0.99}, "in_equilibrium_with": ["the phases into which the crystal would decompose, in its place", "N₂ gas at 1000 K and 1 bar", "solid WS₂ from the Materials Project", "solid MoSe₂ from the Materials Project", "solid WN from OQMD", "solid Mo₃Se₄S₂ from our own calculations"]}, "unpaired_electrons": {"0": 1, "-1": 0}}, "structure": {"cell": {"a": 3.232, "c": 12.814}, "sites": [["W", "1a", 0, 0, 0], ["Mo", "1d", "1/3", "2/3", 0.5], ["Se", "2g", 0, 0, 0.3687], ["S", "2h", "1/3", "2/3", 0.1204]], "relaxed_in": "r²SCAN+rVV10", "starting_structure": "a calculated one from the Alexandria database"}, "ground_state": {"method": "r²SCAN+rVV10", "program": "our DFT code", "energy_above_hull_meV_per_atom": 13, "magnetic_order": "none"}, "notes_on_the_results": {"notes": ["Aligned by the mean electrostatic potential, HSE06's valence-band top lies 0.23 eV below r²SCAN+rVV10's, and its conduction-band bottom 0.10 eV above r²SCAN+rVV10's, whose gap is 0.93 eV with the supercell's settings. These values leave out spin–orbit coupling, which narrows the ground state's gap by 0.04 eV. Unless it is said below, a deep level stays put while those edges move, so its depth changes by that edge's shift.", "At a charge of 0 the hole has a wide orbital made of the band's own states, so that hole's energy is counted from the valence-band top, and moves with it from r²SCAN to HSE06.", "At a charge of −1, it has 3 Mo at 2.00 Å, where Se had 3 Mo at 2.51 Å, and lies 0.7 Å off the site. At a charge of 0, with one unpaired electron and 66% of the atoms' spin on two Mo and one N, it has 3 Mo at 1.98 to 2.01 Å, where Se had 3 Mo at 2.51 Å, and lies 0.8 Å off the site.", "These energies put the crystal 13 meV per atom above its competing phases of other formulas, which is within the functional's error, so it is taken as level with them, which narrows the chemical potentials' range or fixes them.", "The following capture's numbers are only for information, and aren't settled, since a carrier has a wide orbital, which so small a cell confines. At a charge of 0 the defect can capture an electron from the conduction-band bottom, which frees 0.82 eV. The atoms then move, by 0.5 amu^½ Å in mass-weighted distance, and give 0.04 eV to phonons, so the emission peaks at 0.78 eV. They relax too little within the cell for the phonons' energy to be told from noise, but by a classical estimate the band is 0.11 eV wide at half its height at 300 K. As it came, that energy is 53 meV, for a Huang–Rhys factor of 0.8, which is only for information. The two states' parabolas cross 3.6 eV up, which is the classical barrier to capture without light. Any error in HSE06's gap passes into these energies.", "The remaining notes are on the crystal's structure and ground state.", "At its size, the gap in r²SCAN+rVV10 is typically 20 to 40% too narrow, by our tests, and can be under half the real one."]}, "run_times": {"this_property": ["Our DFT code, r²SCAN single point, 2 runs (6 atoms): 3 s (98 k-points) and 6 s (432 k-points) on 4 vCPUs (AMD EPYC).", "Our DFT code, r²SCAN single point with band energies, 3 runs (6 atoms): from 6 s (300 k-points, bands at 12 k-points) to 20 s (300 k-points, bands at 124 k-points) on 4 vCPUs, summing to 35 s.", "Our DFT code, HSE06 single point with band energies (6 atoms, 243 k-points, bands at 2 k-points): 54 s on 16 vCPUs (Intel Xeon).", "Our DFT code, HSE06 single point (6 atoms, 243 k-points): 59 s on 16 vCPUs (AMD EPYC).", "Our DFT code, r²SCAN DFPT Γ-point phonons, permittivity and Born charges with their ground state (6 atoms, 300 k-points, further k-points of its own for the field's response): 19 s on 16 vCPUs (AMD EPYC).", "pydefect, finite-size charge corrections, 9 runs: 2 to 3 s each on 4 vCPUs, summing to 24 s.", "Its runs, timed or not, include those on the perfect crystal, and any on an element, but not those behind its hull of competing phases."]}}